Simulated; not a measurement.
{"title": "A matched pair for the selective deposition of HfO₂: Hf(NMe₂)₄, with SiMe₂(nOct)(NMe₂) as the inhibitor, on Cu(111) and on SiO₂", "precursor": "Hf(NMe₂)₄ [tetrakis(dimethylamido)hafnium]", "inhibitor": "SiMe₂(nOct)(NMe₂) [(dimethylamino)dimethyl(octyl)silane]", "co-reactant": "H₂O [water]", "series": ["Selective deposition: Hf(NMe₂)₄ [tetrakis(dimethylamido)hafnium], after each inhibitor, on two surfaces. The first is bare Cu(111), and the second is amorphous SiO₂ with 4.1 OH per nm²"], "method": "Plane-wave PAW DFT, on periodic slabs. Learned potentials quenched any glass and proposed the poses and paths, and r²SCAN+rVV10 refined the lowest, so it gives the structures, bond lengths and charges. The other functionals' energies are single points on those structures, with hybrids only where the slab has a gap. A lower pose or path may exist, and only a few sorts of first reaction were searched. On a layer those were up to three sorts at what is left of the surface, and one attack on the inhibitor.", "known_errors": "Such calculations failed our test of whether they predict a measured selectivity. A kinetic rule, which we fixed beforehand, turned their energies into a call of growth on one surface, on the other, or with no selectivity. It was right for 22 of 50 published cases (44%), where always saying “no selectivity” is right for 25. Of the 25 selective cases it got 6 and had 3 backwards, and it called 9 of the other 25 selective. Where all the functionals agreed it was right for 19 of 38. On 24 further cases it got 11, as does that same guess. This tests the slabs, the energies and that rule together, and says nothing of any one energy's accuracy. The simpler comparisons of rates that are given here weren't tested themselves, and neither they nor the methods' agreement should be read as a forecast of whether or where a film grows. Each surface is one small, ideal patch, which is taken to stay as it is. A rate is that of the most reactive site that was found, however scarce, so a face with few such sites can seem as reactive as one with many. Steps, grain boundaries, dirt, later reactions, the precursor's decomposition in the gas and the growth of nuclei are left out, so a ratio of first steps' rates isn't a film's selectivity. This method's transition states missed our check against measurements: r²SCAN+rVV10 put 18 of 19, mostly of small molecules on silicon and metals, lower against the gas than experiments do, and was off by 0.38 eV on average (76% of their mean size, or 3.7 decades in a rate at 250 °C), and rev-vdW-DF2 by 0.30 eV (59%). A second check judged r²SCAN+rVV10's mean errors by pass marks that we fixed beforehand. Its measurements are mostly of small molecules, and its desorptions mostly of weakly bound ones, near 200 K. The 55 free-energy barriers to desorption from metals were 22% off, mostly too high, which passes, but is no better than guessing one value for all (rev-vdW-DF2 was 30% off, mostly too low, and misses). Without Au and Ag r²SCAN+rVV10's error is 32%, which would miss. The 31 on bare oxides and graphite were 18% off, which passes (rev-vdW-DF2 was 29% off, and misses). The 20 prefactors of desorption were 1.5 decades off, mostly too high, which only just passes, but is no better than guessing one value for all. The 16 free-energy barriers to a first reaction on metals were 26% off, mostly too low, which misses (rev-vdW-DF2 was 26% off, mostly too low, and misses). The 14 free-energy barriers to a layer's decomposition on metals were 51% off, mostly too high, which misses, and is no better than guessing one value for all (rev-vdW-DF2 was 50% off, and misses). The worst was four times too high, in a perfect layer that left its fragments no free site, and 3 more layers gave no value. The 10 chances that a precursor reacts at a collision were 4.2 decades off, too high in 8, which misses, and is no better than guessing one value for all (rev-vdW-DF2 was 4.0 decades off, too high in 8, and misses). About half of those references are our estimates from the dose that saturates a face, whereas the calculation is for its best site. The 12 chances that H₂ or CH₄ reacts at a collision with a metal were 1.6 decades off, too high in 12, which passes (rev-vdW-DF2 was 1.0 decades off, too high in 10, and passes). The 43 full layers' densities were 27% off, which misses. On metals the outcome was right for 42 of 43 molecules that react on heating, and 18 of 27 that leave whole, which misses. Another 5 of its slowest cases hadn't ended. No rate was checked for a precursor of Mo, Ru or Hf, on a native oxide, or for any precursor on a layer. The SiO₂ slab isn't in its lowest form. The values here count from the slab as it was prepared, unless they say otherwise.", "definitions": "Energies are electronic ones, in eV, with no zero-point term. A binding energy, a top and a reaction energy count from the surface and the molecule apart, and are negative where they lie lower. A reaction's top is its highest saddle, or what stands in for one, and its products may lie higher still. Its barrier is that top above the whole molecule's bound state, as it's given. No barrier was searched between that state and the gas or a path's start, so the desorption barrier is taken as the binding's size. A reaction's values are those of the site where its path was followed, and its product may lie lower at another. A table of the fastest reaction's rates takes each method's own fastest at each temperature. But on a layer each reaction's way in from the gas was followed too, and gives the top where it's the harder step. A layer's loss counts from the intact layer, with any co-reactant apart. It's that of one of the better-held molecules, so a weaker one may go sooner, and the last ones later. A method that has no value for it is given r²SCAN+rVV10's in the fates. Those and the uptakes are a freshly dosed layer's, before any co-reactant. A star marks what is bound to the surface, and ·H a molecule or ligand that has taken up a hydrogen.", "rates": {"about": "Rates are by transition-state theory, from each named method's energies on r²SCAN+rVV10's structures, with a value for each temperature. The spread is the range of the methods' logarithms. rev-vdW-DF2 and optB88-vdW are close kin, so their agreement shows little. Gases are ideal, with their translation, rigid rotation, symmetry number and spin. Calculated vibrations are r²SCAN+rVV10's harmonic ones, of the whole molecule and of the surface's light atoms that it engages. A small imaginary one counts as real, and any under 50 cm⁻¹ is raised to that. Estimated vibrations come from a rule of ours, which turns a gas's rigid motions into soft vibrations and is fitted to calculated ones, so their prefactors are only typical ones. On 919 calculated states, most of them outside that fit, it misses the free energy's thermal part by 12% on average (about 13-fold in a rate at 280 °C), and by far more with bulky ligands, so it's shifted to match a like calculated state where there is one. For a bulky precursor that is bonded or reacting on an insulator's layer, that shift instead comes from fits of ours to how tightly its structure is held, made on about 4,000 calculated states. With each face left out in turn, they miss those states' thermal part by 5% on average (about threefold in a rate at 250 °C). They're less sure in the most crowded states, and at a top that is no saddle. On a conductor's layer the same fits are used, and are less sure, since they were made on insulators. They're corrected there by half of their mean miss on the clean face, for that precursor or else for others. Every site is taken to cover 0.2 nm², to match the calculated one, to ignore its neighbours and to trap each molecule that strikes it while it's empty. Desorption follows from that by detailed balance. “At once” marks a constant over kT/h, about 10¹³ s⁻¹, where this theory fails and no spread is given. A reaction's rate is how fast an unreacted site is converted for good, if that were its only reaction. A product can fall back until its by-product leaves, or until a further step uses it up, which is assumed to take a second. Only the time that a site spends unreacted is counted, so a rate can exceed that step's. A layer's group that leaves as a molecule counts as lost only once it's in the gas. An H atom that splits off an arriving molecule on a metal is assumed not to return. The rate includes the wait for a molecule, so it can't exceed the collisions, and methods that all reach that limit may still differ on the barrier. Tunnelling, other conformers and a weakly bound molecule's free gliding are left out, so the spread isn't the whole error. These are single steps on an ideal face, and not rates of growth.", "celsius": [150, 250, 350], "pressures_Pa": {"precursor": 10, "inhibitor": 100, "co-reactant": 100}}, "surfaces": {"Cu(111)": {"is": "bare Cu(111)", "work_function_eV": {"r²SCAN+rVV10": 4.94}}, "SiO₂": {"is": "amorphous SiO₂ with 4.1 OH per nm²", "note": "This is one patch of 1.5 nm² of one glass, whose sites differ from each other and from other patches'. It has strained small rings, and hollows about 5 Å deep.", "slab's_band_edges_from_the_vacuum_eV": {"r²SCAN+rVV10": {"highest_filled": -8.15, "lowest_empty": -1.93}, "HSE06-D3(BJ)": {"highest_filled": -9.09, "lowest_empty": -1.75}}}}, "precursor_on_the_clean_surfaces": {"Cu(111)": "It isn't given here.", "SiO₂": "It isn't given here."}, "inhibitor_on_the_clean_surfaces": {"Cu(111)": {"cell": "1.48 nm², 108 atoms before the gas, 3×3 k-points and 510 eV", "doubts": ["Some of these results are doubtful; see the notes after them."], "whole_molecule": {"held_by": "1 bond between its N and the face's Cu", "shortest_distances_Å": {"its N to the face's Cu": 2.31}, "its_most_stretched_bond": "Si–N, by 4%", "bader_charge_of_the_bound_molecule_e": -0.07, "binding_energy_eV": {"r²SCAN+rVV10": -1.82, "rev-vdW-DF2": -1.36, "optB88-vdW": -1.68, "spread": "0.46 eV (25%)"}, "vibrations": "calculated", "desorption": {"log10_prefactor_per_second_at_250_C": 20.7, "log10_rate_constant_per_second": {"r²SCAN+rVV10": [-1.0, 3.2, 6.0], "rev-vdW-DF2": [4.5, 7.6, 9.7], "optB88-vdW": [0.8, 4.6, 7.2], "spread": [5.5, 4.4, 3.7]}}}, "fastest_reaction_by_r²SCAN+rVV10_at_250_C": {"equation": "SiMe₂(nOct)(NMe₂) → C₁₂H₂₈NSi* + H*, by C–H scission", "doubts": ["Some of these results are doubtful; see the notes after them."], "sort": "scission of one of its C–H bonds", "lengths_at_its_top_Å": {"C–H, parting": 1.68}, "bader_charge_of_the_gas's_atoms_at_its_end_e": -0.69, "barrier_eV": {"r²SCAN+rVV10": 1.18, "rev-vdW-DF2": 1.28, "optB88-vdW": 1.39, "spread": "0.21 eV (18%)"}, "top_eV": {"r²SCAN+rVV10": -0.64, "rev-vdW-DF2": -0.09, "optB88-vdW": -0.28, "spread": "0.55 eV (86%)"}, "reaction_energy_eV": {"r²SCAN+rVV10": -1.59, "rev-vdW-DF2": -0.88, "optB88-vdW": -1.06, "spread": "0.71 eV (45%)"}, "vibrations": "calculated", "log10_prefactor_per_second_at_250_C": 12.1, "notes_on_the_results": {"doubts": ["By r²SCAN+rVV10 at 250 °C its H could return within a second, so its rate holds only if that H is carried off.", "On its path the molecule comes near its periodic image, so the values include that contact.", "Its reaction energy is that of a lower form of the product, to which no way was calculated."]}}, "log10_rate_of_the_fastest_reaction_per_site_per_second": {"r²SCAN+rVV10": [-0.2, 2.1, 2.8], "rev-vdW-DF2": [-1.4, -1.2, -1.6], "optB88-vdW": [-2.8, 0.0, 0.0], "spread": [2.6, 3.3, 4.4]}, "other_reactions": [{"equation": "SiMe₂(nOct)(NMe₂) → SiMe₂(nOct)* + NMe₂*", "doubts": ["Some of these results are doubtful; see the notes after them."], "r²SCAN+rVV10": {"top_eV": 0.05, "reaction_energy_eV": -1.25}, "notes_on_the_results": {"doubts": ["At 250 °C its product mostly falls back.", "On its path the molecule comes near its periodic image, so the values include that contact."]}}], "notes_on_the_results": {"doubts": ["The bound molecule comes within 2.6 Å of its periodic image, so its energy includes that contact."]}}, "SiO₂": {"cell": "2.90 nm², 202 atoms before the gas, 1×1 k-points and 540 eV", "doubts": ["Some of these results are doubtful; see the notes after them."], "whole_molecule": {"held_by": "1 hydrogen bond between its N and the face's H", "shortest_distances_Å": {"its N to the face's H": 1.51}, "its_most_stretched_bond": "Si–N, by 4%", "bader_charge_of_the_bound_molecule_e": 0.14, "binding_energy_eV": {"r²SCAN+rVV10": -1.35, "rev-vdW-DF2": -1.29, "optB88-vdW": -1.67, "HSE06-D3(BJ)": -1.47, "ωB97M-V": -1.33, "spread": "0.38 eV (28%)"}, "vibrations": "calculated", "desorption": {"log10_prefactor_per_second_at_250_C": 20.0, "log10_rate_constant_per_second": {"r²SCAN+rVV10": [4.8, 7.7, 9.7], "rev-vdW-DF2": [5.5, 8.3, 10.1], "optB88-vdW": [1.0, 4.6, 7.1], "HSE06-D3(BJ)": [3.3, 6.5, 8.7], "ωB97M-V": [5.0, 7.9, 9.8], "spread": [4.5, 3.7, 3.0]}}}, "fastest_reaction_by_r²SCAN+rVV10_at_250_C": {"equation": "O–H* + SiMe₂(nOct)(NMe₂) → O–SiMe₂(nOct)* + HNMe₂", "doubts": ["Its top is the highest structure on the lowest way through all that DFT's search calculated, and may be no true saddle.", "Some of these results are doubtful; see the notes after them."], "sort": "exchange of its NMe₂ with the face's O–H", "lengths_at_its_top_Å": {"O–H, parting": 1.89, "H–N, forming": 1.03, "Si–O, forming": 2.22}, "barrier_eV": {"r²SCAN+rVV10": 0.7, "rev-vdW-DF2": 0.7, "optB88-vdW": 0.63, "HSE06-D3(BJ)": 0.77, "ωB97M-V": 0.57, "spread": "0.20 eV (29%)"}, "top_eV": {"r²SCAN+rVV10": -0.65, "rev-vdW-DF2": -0.59, "optB88-vdW": -1.04, "HSE06-D3(BJ)": -0.7, "ωB97M-V": -0.76, "spread": "0.45 eV (69%)"}, "reaction_energy_with_the_by_product_in_the_gas_eV": {"r²SCAN+rVV10": -1.1, "rev-vdW-DF2": -1.0, "optB88-vdW": -1.26, "HSE06-D3(BJ)": -1.2, "ωB97M-V": -1.14, "spread": "0.26 eV (24%)"}, "the_same_with_the_product_settled_to_a_lower_form_which_the_rates_do_not_use_eV": {"r²SCAN+rVV10": -1.21, "rev-vdW-DF2": -1.09, "optB88-vdW": -1.4, "HSE06-D3(BJ)": -1.31, "ωB97M-V": -1.27, "spread": "0.31 eV (26%)"}, "desorption_barrier_of_the_by_product_eV": {"r²SCAN+rVV10": 0.51, "rev-vdW-DF2": 0.46, "optB88-vdW": 0.67, "HSE06-D3(BJ)": 0.49, "ωB97M-V": 0.55, "spread": "0.21 eV (41%)"}, "vibrations": "calculated", "log10_prefactor_per_second_at_250_C": 11.6, "notes_on_the_results": {"doubts": ["An approximate top stands in for its transition state, so its rate is rough."]}}, "log10_rate_of_the_fastest_reaction_per_site_per_second": {"r²SCAN+rVV10": [1.8, 1.3, 0.5], "rev-vdW-DF2": [1.5, 0.7, 0.1], "optB88-vdW": [2.7, 4.3, 3.6], "HSE06-D3(BJ)": [1.1, 1.7, 0.9], "ωB97M-V": [3.3, 2.3, 1.4], "spread": [2.2, 3.6, 3.5]}, "notes_on_the_results": {"doubts": ["The bound molecule comes within 2.9 Å of its periodic image, so its energy includes that contact."]}}}, "inhibitor_layers": {"Cu(111)": {"form": "a layer of SiC₁₂H₂₈N from SiMe₂(nOct)(NMe₂), held by C–Cu and N–Cu bonds (SiMe₂(nOct)(NMe₂) → SiC₁₂H₂₈N* + ½ H₂)", "molecules_in_the_cell": 2, "molecules_per_nm2": 1.3, "height_Å": 7.3, "bonds_to_the_face": {"C–Cu": {"for_each_molecule": 2.5, "mean_Å": 2.23}, "N–Cu": {"for_each_molecule": 1.0, "mean_Å": 2.25}}, "share_of_the_face_hidden_from_above": 0.96, "widest_opening_from_above_Å": 1.1, "widest_opening_with_one_missing_Å": 6.5, "energy_of_adding_the_first_eV": {"r²SCAN+rVV10": -1.18, "rev-vdW-DF2": -0.66, "optB88-vdW": -0.91, "spread": "0.52 eV (44%)"}, "loss_by_heat": {"equation": "C₁₂H₂₈NSi* → CH₂* + C₁₁H₂₆NSi*", "doubts": ["Only the scission of one of each molecule's Si–C bonds was searched. Its other bonds may part far sooner.", "Some of these results are doubtful; see the notes after them."], "reaction_energy_eV": {"rev-vdW-DF2": 1.42, "optB88-vdW": 1.6}, "vibrations": "estimated", "log10_rate_of_crossing_its_top_per_molecule_per_second": {"rev-vdW-DF2": [-4.0, -0.7, 1.6], "optB88-vdW": [-6.1, -2.3, 0.2]}, "notes_on_the_results": {"doubts": ["Its energy rises all the way to its products, with no transition state. By r²SCAN+rVV10 at 250 °C its product mostly falls back, so its rate of crossing is an upper limit on its decomposing by this path.", "In C₁₂H₂₈NSi* → CH₂* + C₁₁H₂₆NSi* nothing was followed to the gas. Its products lie where the path ended, which may be far above their lowest places. So the molecule may decompose nearly as fast as it crosses that top."]}}, "loss_by_H₂O": {"equation": "C₁₂H₂₈NSi* + H₂O → SiMe₂(nOct)(NMe₂) + OH*", "doubts": ["Some of these results are doubtful; see the notes after them."], "top_eV": {"r²SCAN+rVV10": 0.63, "rev-vdW-DF2": 0.7, "optB88-vdW": 0.62, "spread": "0.08 eV (13%)"}, "reaction_energy_with_the_by_product_in_the_gas_eV": {"r²SCAN+rVV10": 1.01, "rev-vdW-DF2": 0.84, "optB88-vdW": 1.15, "spread": "0.31 eV (31%)"}, "the_same_with_the_product_settled_to_a_lower_form_which_the_rates_do_not_use_eV": {"r²SCAN+rVV10": 0.88, "rev-vdW-DF2": 0.71, "optB88-vdW": 1.01, "spread": "0.30 eV (34%)"}, "vibrations": "calculated", "log10_rate_per_molecule_per_second": {"r²SCAN+rVV10": [-4.6, -3.3, -2.4], "rev-vdW-DF2": [-5.4, -4.0, -2.9], "optB88-vdW": [-4.5, -3.2, -2.3], "spread": [0.9, 0.8, 0.6]}, "notes_on_the_results": {"doubts": ["On its path the molecule comes near its periodic image, so the values include that contact."]}}}, "SiO₂": {"form": "a layer of SiC₁₀H₂₃ from SiMe₂(nOct)(NMe₂), held by Si–O bonds, in place of some of the face's H (SiMe₂(nOct)(NMe₂) + H* → SiC₁₀H₂₃* + C₂H₇N)", "molecules_in_the_cell": 4, "molecules_per_nm2": 2.8, "height_Å": 10.0, "bonds_to_the_face": {"Si–O": {"for_each_molecule": 1.0, "mean_Å": 1.67}}, "share_of_the_face_hidden_from_above": 0.99, "widest_opening_from_above_Å": 0.6, "widest_opening_with_one_missing_Å": 3.1, "face's_protons_left_in_the_cell": {"O–H": 2}, "energy_of_adding_the_first_eV": {"r²SCAN+rVV10": -1.47, "rev-vdW-DF2": -1.38, "optB88-vdW": -1.76, "HSE06-D3(BJ)": -1.64, "ωB97M-V": -1.55, "spread": "0.38 eV (26%)"}, "loss_by_heat": {"equation": "C₁₀H₂₃OSi* + H* → C₁₀H₂₄OSi", "doubts": ["Some of these results are doubtful; see the notes after them."], "top_eV": {"r²SCAN+rVV10": 2.11, "rev-vdW-DF2": 2.0, "optB88-vdW": 2.07, "HSE06-D3(BJ)": 2.16, "ωB97M-V": 2.12, "spread": "0.16 eV (8%)"}, "reaction_energy_with_the_by_product_in_the_gas_eV": {"r²SCAN+rVV10": 3.26, "rev-vdW-DF2": 3.15, "optB88-vdW": 3.68, "HSE06-D3(BJ)": 3.35, "ωB97M-V": 3.38, "spread": "0.53 eV (16%)"}, "vibrations": "calculated", "log10_rate_per_molecule_per_second": {"r²SCAN+rVV10": [-17.4, -10.2, -5.4], "rev-vdW-DF2": [-16.1, -9.2, -4.6], "optB88-vdW": [-22.4, -14.2, -8.7], "HSE06-D3(BJ)": [-18.4, -11.0, -6.1], "ωB97M-V": [-18.9, -11.4, -6.3], "spread": [6.3, 5.0, 4.1]}, "notes_on_the_results": {"doubts": ["Its saddle is that of one stage of the reaction, and wasn't joined to the reactants and the product, so a higher one may lie on the way.", "The step C₁₀H₂₃OSi* + H* → C₁₀H₂₄OSi uses up a cell's 2 remaining acidic H, so by itself it can take at most 2 of its 4 molecules, and only thins the layer.", "The layer is crowded, in that its weakest molecule gains 0.5 eV less than a lone one in r²SCAN+rVV10. Any one molecule's loss can relieve that, so a fast loss may only thin the layer."]}}, "loss_by_H₂O": {"equation": "C₁₀H₂₃Si* + H₂O → C₁₀H₂₄OSi + H*", "doubts": ["Some of these results are doubtful; see the notes after them."], "top_eV": {"r²SCAN+rVV10": 0.99, "rev-vdW-DF2": 1.04, "optB88-vdW": 1.02, "HSE06-D3(BJ)": 1.17, "ωB97M-V": 1.04, "spread": "0.18 eV (18%)"}, "reaction_energy_with_the_by_product_in_the_gas_eV": {"r²SCAN+rVV10": 1.02, "rev-vdW-DF2": 1.03, "optB88-vdW": 1.6, "HSE06-D3(BJ)": 1.19, "ωB97M-V": 1.29, "spread": "0.58 eV (57%)"}, "vibrations": "calculated", "log10_rate_per_molecule_per_second": {"r²SCAN+rVV10": [-11.6, -9.3, -7.7], "rev-vdW-DF2": [-12.2, -9.7, -8.0], "optB88-vdW": [-11.9, -9.5, -7.9], "HSE06-D3(BJ)": [-13.7, -10.9, -9.1], "ωB97M-V": [-12.2, -9.7, -8.1], "spread": [2.1, 1.6, 1.4]}, "notes_on_the_results": {"doubts": ["The layer is crowded, in that its weakest molecule gains 0.5 eV less than a lone one in r²SCAN+rVV10. Any one molecule's loss can relieve that, so a fast loss may only thin the layer."]}}}}, "precursor_on_a_full_layer": {"Cu(111)": {"note": "These take the layer as given, though r²SCAN+rVV10 doesn't show it to stay at 350 °C.", "cell": "1.48 nm², with 192 atoms in the slab and its layer, 2×2 k-points and a cutoff of 510 eV", "whole_molecule": {"held_by": "no bond or hydrogen bond, going by distances", "shortest_distances_Å": {"its H to an inhibitor's H": 2.13}, "height_of_its_Hf_above_the_undisturbed_layer's_highest_heavy_atom_Å": 1.8, "bader_charge_of_the_bound_molecule_e": 0.02, "binding_energy_eV": {"r²SCAN+rVV10": -0.75, "rev-vdW-DF2": -0.68, "optB88-vdW": -1.0, "spread": "0.32 eV (43%)"}, "vibrations": "estimated", "desorption": {"log10_prefactor_per_second_at_250_C": 19.1, "log10_rate_constant_per_second": {"r²SCAN+rVV10": [11.4, 12.9, "at once"], "rev-vdW-DF2": [12.3, "at once", "at once"], "optB88-vdW": [8.6, 10.6, 11.9], "spread": [3.7, null, null]}}}, "fastest_reaction_by_r²SCAN+rVV10_at_250_C": {"equation": "Hf(NMe₂)₄ → C₈H₂₃HfN₄* + H*, by C–H scission", "doubts": ["Some of these results are doubtful; see the notes after them."], "sort": "scission of one of its C–H bonds", "lengths_at_its_top_Å": {"C–H, parting": 2.04}, "barrier_eV": {"r²SCAN+rVV10": 1.29, "rev-vdW-DF2": 1.32, "optB88-vdW": 1.28, "spread": "0.04 eV (3%)"}, "top_eV": {"r²SCAN+rVV10": 0.54, "rev-vdW-DF2": 0.64, "optB88-vdW": 0.28, "spread": "0.36 eV (67%)"}, "vibrations": "estimated", "log10_prefactor_per_second_at_250_C": 11.9, "notes_on_the_results": {"doubts": ["By r²SCAN+rVV10 at 250 °C its H could return within a second, so its rate holds only if that H is carried off.", "Its saddle wasn't followed down to the reactants and the products.", "The search moved inhibitors by up to 1.6 Å across the face, and the energies include that. No barrier to those moves was calculated, so the layer may block more than this shows."]}}, "log10_rate_of_the_fastest_reaction_per_site_per_second": {"r²SCAN+rVV10": [-9.9, -8.7, -7.9], "rev-vdW-DF2": [-12.8, -11.2, -10.0], "optB88-vdW": [-9.6, -8.5, -7.7], "spread": [3.2, 2.7, 2.3]}, "other_reactions": [{"equation": "Hf(NMe₂)₄ → Hf(NMe₂)₃* + NMe₂*", "doubts": ["Some of these results are doubtful; see the notes after them."], "r²SCAN+rVV10": {"top_eV": 0.35}, "notes_on_the_results": {"doubts": ["At 250 °C its product mostly falls back.", "Its saddle wasn't followed down to the reactants and the products.", "The search moved inhibitors by up to 2.8 Å across the face, and the energies include that. No barrier to those moves was calculated, so the layer may block more than this shows."]}}, {"equation": "[C₁₂H₂₈NSi]* + Hf(NMe₂)₄ → NMe₂* + [C₁₂H₂₈NSi]Hf(NMe₂)₃*, where the inhibitor's group is in square brackets", "doubts": ["Some of these results are doubtful; see the notes after them."], "r²SCAN+rVV10": {"top_eV": 1.11}, "notes_on_the_results": {"doubts": ["At 250 °C its product mostly falls back.", "Its saddle wasn't followed down to the reactants and the products."]}}]}}, "precursor_on_a_layer_with_one_molecule_missing": {"Cu(111)": {"note": "These take the layer as given, though r²SCAN+rVV10 doesn't show it to stay at 350 °C.", "cell": "1.48 nm², with 150 atoms in the slab and its layer, 2×2 k-points and a cutoff of 510 eV", "not_searched": ["No further reaction was searched, since in the learned potential the precursor reacts freely with the face itself."], "whole_molecule": {"held_by": "bonding of its N to the face's Cu and bonding of its Hf to the face's Cu", "shortest_distances_Å": {"its Hf to the face's Cu": 3.19, "its N to the face's Cu": 2.08}, "height_of_its_Hf_above_the_undisturbed_layer's_highest_heavy_atom_Å": -1.6, "bader_charge_of_the_bound_molecule_e": 0.04, "binding_energy_eV": {"r²SCAN+rVV10": -1.58, "rev-vdW-DF2": -1.2, "optB88-vdW": -1.62, "spread": "0.42 eV (27%)"}, "vibrations": "estimated", "desorption": {"log10_prefactor_per_second_at_250_C": 22.2, "log10_rate_constant_per_second": {"r²SCAN+rVV10": [4.0, 7.5, 9.8], "rev-vdW-DF2": [8.5, 11.2, 12.9], "optB88-vdW": [3.5, 7.1, 9.5], "spread": [5.0, 4.1, 3.4]}}}, "fastest_reaction_by_r²SCAN+rVV10_at_250_C": {"equation": "Hf(NMe₂)₄ → C₈H₂₃HfN₄* + H*, by C–H scission", "doubts": ["Some of these results are doubtful; see the notes after them."], "sort": "scission of one of its C–H bonds", "lengths_at_its_top_Å": {"C–H, parting": 1.84}, "barrier_eV": {"r²SCAN+rVV10": 0.97, "rev-vdW-DF2": 0.76, "optB88-vdW": 0.83, "spread": "0.21 eV (22%)"}, "top_eV": {"r²SCAN+rVV10": -0.61, "rev-vdW-DF2": -0.44, "optB88-vdW": -0.79, "spread": "0.35 eV (57%)"}, "reaction_energy_eV": {"r²SCAN+rVV10": -1.3, "rev-vdW-DF2": -0.61, "optB88-vdW": -0.85, "spread": "0.69 eV (53%)"}, "vibrations": "estimated", "log10_prefactor_per_second_at_250_C": 16.0, "notes_on_the_results": {"doubts": ["By r²SCAN+rVV10 at 250 °C its H could return within a second, so its rate holds only if that H is carried off."]}}, "log10_rate_of_the_fastest_reaction_per_site_per_second": {"r²SCAN+rVV10": [4.1, 3.8, 2.9], "rev-vdW-DF2": [0.3, -1.1, -2.0], "optB88-vdW": [2.4, 1.2, -0.1], "spread": [3.8, 4.9, 4.9]}}, "SiO₂": {"cell": "1.45 nm², with 200 atoms in the slab and its layer, 1×1 k-points and a cutoff of 540 eV", "whole_molecule": {"held_by": "no bond or hydrogen bond, going by distances", "shortest_distances_Å": {"its H to an inhibitor's H": 2.25}, "height_of_its_Hf_above_the_undisturbed_layer's_highest_heavy_atom_Å": -1.4, "bader_charge_of_the_bound_molecule_e": 0.0, "binding_energy_eV": {"r²SCAN+rVV10": -0.87, "rev-vdW-DF2": -0.76, "optB88-vdW": -1.16, "HSE06-D3(BJ)": -0.85, "ωB97M-V": -0.99, "spread": "0.40 eV (46%)"}, "vibrations": "estimated", "desorption": {"log10_prefactor_per_second_at_250_C": 19.1, "log10_rate_constant_per_second": {"r²SCAN+rVV10": [10.1, 11.8, 13.0], "rev-vdW-DF2": [11.4, 12.9, "at once"], "optB88-vdW": [6.6, 9.0, 10.6], "HSE06-D3(BJ)": [10.3, 12.0, "at once"], "ωB97M-V": [8.7, 10.7, 12.0], "spread": [4.8, 3.9, null]}}}, "fastest_reaction_by_r²SCAN+rVV10_at_250_C": {"equation": "O–H* + Hf(NMe₂)₄ → O–Hf(NMe₂)₃* + HNMe₂", "sort": "exchange of its NMe₂ with the face's O–H", "lengths_at_its_top_Å": {"O–H, parting": 1.1, "H–N, forming": 1.46, "Hf–O, forming": 2.85}, "barrier_eV": {"r²SCAN+rVV10": 0.64, "rev-vdW-DF2": 0.77, "optB88-vdW": 0.66, "HSE06-D3(BJ)": 0.76, "ωB97M-V": 0.61, "spread": "0.16 eV (25%)"}, "top_eV": {"r²SCAN+rVV10": -0.22, "rev-vdW-DF2": 0.02, "optB88-vdW": -0.49, "HSE06-D3(BJ)": -0.09, "ωB97M-V": -0.38, "spread": "0.51 eV (232%)"}, "reaction_energy_with_the_by_product_in_the_gas_eV": {"r²SCAN+rVV10": -0.87, "rev-vdW-DF2": -0.66, "optB88-vdW": -1.03, "HSE06-D3(BJ)": -0.87, "ωB97M-V": -1.08, "spread": "0.42 eV (48%)"}, "desorption_barrier_of_the_by_product_eV": {"r²SCAN+rVV10": 0.51, "rev-vdW-DF2": 0.34, "optB88-vdW": 0.54, "HSE06-D3(BJ)": 0.34, "ωB97M-V": 0.63, "spread": "0.29 eV (57%)"}, "vibrations": "calculated and estimated", "log10_prefactor_per_second_at_250_C": 8.9, "notes_on_the_results": {"doubts": ["The search met a form of the layer that lies 0.50 eV below the one that it was given, and its energies count from that."]}}, "log10_rate_of_the_fastest_reaction_per_site_per_second": {"r²SCAN+rVV10": [-4.3, -4.7, -4.9], "rev-vdW-DF2": [-7.2, -7.0, -6.9], "optB88-vdW": [-1.0, -2.1, -2.7], "HSE06-D3(BJ)": [-5.9, -6.0, -6.0], "ωB97M-V": [-2.5, -3.2, -3.7], "spread": [6.2, 4.9, 4.2]}, "other_reactions": [{"equation": "O–[C₁₀H₂₃Si]* + Hf(NMe₂)₄ → O–Hf(NMe₂)₃* + [C₁₀H₂₃Si]NMe₂, where the inhibitor's group is in square brackets, and the product has changes beyond this equation (with all the products on the surface, 1 N–H bond formed with the surface's H)", "doubts": ["Some of these results are doubtful; see the notes after them."], "r²SCAN+rVV10": {"top_eV": 1.54, "reaction_energy_with_the_by_product_in_the_gas_eV": 0.39}, "notes_on_the_results": {"doubts": ["Its saddle wasn't followed down to the reactants and the products.", "The search met a form of the layer that lies 0.62 eV below the one that it was given, and its energies count from that.", "Other bonds changed too, or an inhibitor was pushed up, and the energies include that."]}}], "notes_on_the_results": {"doubts": ["The search met a form of the layer that lies 0.50 eV below the one that it was given, and its energies count from that.", "The precursor binds less strongly here than on the full layer. That layer's pose was tried here too, less the missing molecule, and did worse than there."]}}}, "comparison": {"about": "These are calculated steps on ideal slabs, and no forecast of whether or where a film grows, even where the methods agree. A rule that we built on such steps called 22 of 50 published cases of selective deposition rightly (44%), where always saying “no selectivity” gets 25. What follows comes from the same states as the rates above. The precursor's uptake is how often an empty site gains it for at least a second. Where the bound molecule stays that long, every collision is assumed to count, less any that a calculated saddle before that state turns back. Otherwise it's the collisions times the chance of its likeliest reaction that leaves its central atom there. It has a range where a product can fall back or carry that atom off, or where the whole molecule, if it ignored its neighbours, would fill most sites but leaves within a second, as the further step that uses that state up takes a second or no time. Where r²SCAN+rVV10 has a by-product leave within that second, its calculated exit is the further step, and gives no range. By our own criterion the inhibitor stays where a lone molecule takes the layer's form within 100 s at 100 Pa, and then can't return to the gas within a second. A form that loses an H to a metal, or an acidic one to a bare metallic nitride's N or a metal's adsorbed O (whose hop to the metal is assumed), stays instead unless it's over 0.2 eV uphill in free energy, with that H adsorbed or gone as H₂ at 0.1 Pa, and always where we lack the H's energy. The layer is then taken to be complete, unless heat removes one of its molecules, or takes one over the top of a scission on a metal (other than a β hydrogen's), within a second, which may only thin it, and the precursor then has no rate. Nor has it where a form that wouldn't last crosses such a top, or loses one of two fragments other than H, sooner than it returns to the gas. Otherwise, where no form stays the surface is taken to be clean, though a few molecules may still break there, and where only another form does, whose layer wasn't calculated, the precursor has no rate. A layer is full by our own cut-off on what a further molecule gains, and a missing molecule's site is as it was before the inhibitor came. Further bonds, cross-links and reactions of a molecule's leftover ligands are left out, and only a few sorts of loss were searched. A form that has given off a by-product is assumed not to return, though on a hydroxylated oxide it might, by taking a neighbouring OH's proton.", "the_inhibitor's_fate": {"Cu(111)": {"note": "These leave out a possible way of decomposing, which wasn't searched.", "rev-vdW-DF2": ["stays only if its by-product can't return", "doesn't stay", "doesn't stay"], "optB88-vdW": ["reacts too slowly to stay", "stays only if its by-product can't return", "doesn't stay"]}, "SiO₂": {"r²SCAN+rVV10": ["stays", "stays", "stays"], "rev-vdW-DF2": ["stays", "stays", "stays"], "optB88-vdW": ["stays", "stays", "stays"], "HSE06-D3(BJ)": ["stays", "stays", "stays"], "ωB97M-V": ["stays", "stays", "stays"]}}}}